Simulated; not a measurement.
{"material": "amorphous Si₅₈Al₃₀Zr₁₂ oxide", "nominal_atomic_percent": {"Al": 10.53, "O": 64.91, "Si": 20.35, "Zr": 4.21}, "how_its_cells_were_made": "The learned potential PET-MAD-S 1.6 cooled 6 melts of about 98 atoms (starting temperature 4000 to 4400 K) at 88 to 98 K/ps, with its pressure corrected to DFT's, to 45% of their starting temperature, and then to 300 K in a few ps. VASP, in r²SCAN+rVV10 without spin, then relaxed each glass's atoms and volume at 0 K. Springs kept the hot anions from pairing. So fast a quench leaves more disorder than a real glass has, and the composition may really crystallise or unmix.", "cell": "Number 4 of 6. One cell's values scatter about the glass's.", "atoms_in_the_cell": {"Al": 12, "O": 66, "Si": 20, "Zr": 4}, "structure": {"method": "A learned potential's quench, last relaxed in r²SCAN+rVV10 by our DFT code.", "cubic_cell_side_angstrom": 11.296, "positions_angstrom": {"Al": [[9.68, 3.62, 8.36], [7.04, 0.09, 5.57], [2.74, 4.7, 5.31], [0.06, 2.21, 10.77], [8.06, 2.92, 6.29], [5.88, 5.47, 5.49], [0.43, 7.15, 1.14], [9.2, 6.36, 3.14], [3.28, 3.16, 0.11], [5.4, 3.03, 6.64], [1.29, 6.37, 7.62], [6.94, 2.59, 9.42]], "O": [[6.68, 1.68, 6.28], [9.52, 5.14, 9.09], [1.73, 2.86, 10.54], [6.29, 5.02, 3.81], [0.54, 5.34, 1.84], [8.37, 6.21, 11.19], [7.57, 3.56, 10.76], [8.23, 2.65, 8.22], [3.73, 8.05, 9.82], [2.25, 2.82, 7.97], [2.36, 6.8, 1.55], [1.65, 0.77, 6.44], [1.93, 3.14, 5.38], [8.85, 0.07, 5.66], [1.29, 5.44, 6.12], [5.1, 8.44, 7.7], [3.2, 8.61, 3.31], [2.52, 5.41, 3.76], [6.13, 5.61, 10.09], [7.61, 7.01, 2.81], [4.91, 6.83, 2.29], [10.37, 7.49, 2.46], [2.86, 4.02, 1.54], [5.79, 7.21, 5.52], [5.87, 2.12, 2.84], [2.09, 10.71, 4.27], [10.95, 0.59, 10.51], [3.86, 4.32, 10.28], [0.41, 8.92, 1.11], [10.76, 3.14, 0.75], [4.55, 11.02, 3.4], [4.09, 1.91, 6.41], [6.61, 9.81, 6.08], [9.82, 3.58, 6.6], [11.13, 2.99, 9.13], [5.59, 3.49, 8.5], [9.18, 7.72, 9.38], [8.72, 10.6, 9.81], [8.43, 2.67, 4.52], [2.57, 7.51, 7.51], [9.23, 4.78, 2.21], [4.44, 5.94, 8.24], [11.21, 1.04, 4.39], [11.09, 7.2, 7.74], [9.88, 5.76, 4.62], [6.12, 8.66, 10.79], [11.18, 3.48, 3.41], [6.59, 4.98, 1.38], [11.26, 10.22, 5.85], [9.35, 9.19, 7.21], [8.7, 1.84, 2.11], [3.92, 8.87, 0.91], [8.98, 9.06, 0.96], [6.3, 1.15, 10.08], [6.83, 4.22, 6.29], [10.98, 6.56, 10.96], [10.19, 0.31, 7.9], [11.04, 9.53, 9.19], [5.99, 0.05, 1.2], [4.16, 1.72, 0.29], [4.39, 4.54, 5.86], [7.13, 0.09, 3.76], [4.15, 9.42, 5.49], [4.45, 10.65, 10.42], [1.39, 5.16, 8.88], [10.06, 10.28, 2.93]], "Si": [[10.27, 8.4, 8.29], [7.2, 5.06, 11.15], [10.7, 4.08, 2.01], [2.18, 5.24, 2.23], [5.47, 8.69, 6.14], [5.85, 0.49, 2.77], [1.41, 3.59, 9.07], [3.52, 9.98, 4.13], [9.91, 10.61, 6.64], [0.93, 0.06, 5.18], [6.32, 6.1, 2.59], [9.65, 6.29, 10.16], [2.52, 2.12, 6.52], [5.22, 0.62, 11.13], [4.56, 9.08, 10.74], [3.94, 7.5, 8.3], [10.31, 9.09, 1.9], [10.26, 10.96, 9.41], [3.64, 7.8, 2.03], [4.96, 4.83, 9.27]], "Zr": [[9.38, 0.74, 3.62], [8.01, 9.0, 10.63], [11.05, 4.36, 5.2], [7.52, 3.22, 2.8]]}}, "density": {"method": "The volume that VASP's r²SCAN+rVV10 gave after the learned potential's quench.", "known_error": "It was 4% from the measured density (root mean square) in 45 oxide glasses and dense films.", "g_per_cm3": 2.66}, "thermal_conductivity": {"method": "Calculated by the harmonic theory of Allen and Feldman, in r²SCAN+rVV10 without spin, by our plane-wave PAW DFT code. That relaxed the cell's atoms again at its volume, to 0.003 eV/Å, and found its force constants by perturbation theory, at 500 eV and Γ. They were interpolated to 4×4×4 wavevectors, with the long-ranged forces of the Born charges. A mode's diffusivity sums its couplings to the others by the heat flux, and we gave that sum's delta function a Gaussian's standard deviation of 1.4 meV, which is four spacings of the lower half of the modes. The modes have Bose–Einstein statistics, and the structure is frozen at every temperature. Anharmonicity, the long free paths of sound waves, any electrons' heat and a film's interfaces are left out.", "known_error": "It usually reads low, and it failed its check on films. For about 55 bulk oxide glasses at room temperature, it gave a median 0.8 of the measured value, and 0.65 to 1.1 for eight in ten. About a quarter of those were measured as diffusivities, which we multiplied by our own heat capacities. For 19 oxide and nitride films the median was 0.8 too, but that range was 0.5 to 1.6, and it predicted the changes between one laboratory's films no better than assuming none. In–Zn and In–Ga–Zn oxides read 0.45 to 0.75, and no oxide of Hf or Zr could be checked. Other temperatures are nearly unchecked, and the cold values can be much lower still, as Si₃N₄'s was at 100 K.", "at_300_k_w_per_m_k": 0.876, "along_x_y_and_z_at_300_k_w_per_m_k": [0.82, 0.918, 0.891], "by_temperature_w_per_m_k": {"100 K": 0.433, "150 K": 0.603, "200 K": 0.723, "250 K": 0.811, "300 K": 0.876, "400 K": 0.965, "500 K": 1.02, "600 K": 1.06}}, "dielectric_response": {"method": "Perturbation theory in r²SCAN+rVV10 by our DFT code, on a shifted 2×2×2 mesh, with the ions' part from the harmonic modes at Γ. One soft mode can dominate that part in a cell.", "known_error": "These weren't themselves checked against measurements. In 356 oxide cells both constants were a median 2% above those of a method in VASP, whose static constant erred by about 25% against measured oxides. That one was 1.6 to 1.8 times too high for five of nine films with much La or Zr, and only 0.4 to 0.6 of the four highest measured constants, those of Nb₂O₅, SrTa₂O₆, LaLuO₃ and a bismuth borate.", "electronic_dielectric_constant": 2.44, "static_dielectric_constant": 5.7, "mean_born_charges_e": {"Al": 2.71, "O": -1.72, "Si": 3.23, "Zr": 4.09}}, "run_times": ["r²SCAN+rVV10 relaxation, perturbation theory with a field and Allen–Feldman sums in our DFT code (102 atoms): 502 s on 16 vCPUs (AMD EPYC)."]}